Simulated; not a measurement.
{"formula": "Ba3Hf2TiO9", "space_group": "P-3m1", "property": "Seebeck coefficient against doping and temperature", "of": {"carriers": "electrons"}, "method": {"name": "Boltzmann equation at a constant relaxation time, on HSE06's bands with spin–orbit coupling, as our own script fitted them to its levels and r²SCAN's", "program": "The DFT code and BoltzTraP2 26.3.1", "known_error": "In our only tests with gaps over 1 eV in r²SCAN, on three oxides and TiCoSb, whose gaps reach 2.2 eV, it fell short of all 14 measured coefficients, typically by a third."}, "notes": ["BoltzTraP2 interpolated the bands from 191 k-points that symmetry leaves distinct, and misses further points near the edges by about 2 meV.", "Each mass is that of one parabolic band with as many electrons and the same conductivity or Seebeck coefficient.", "The values without an axis are for grains of all orientations side by side.", "While one sign of carrier conducts, the coefficient depends on how the relaxation time changes with energy, and not on its length. The second set of values has scattering in proportion to the density of states, which in doped crystals missed measurements by more, nearly always falling short, and sometimes had the wrong sign.", "Doping only moves the Fermi level in the static crystal's bands, which is crude at 10²¹ per cm³. Phonon drag and polarons are left out, and whether the crystal can be so doped or so heated isn't calculated.", "The remaining notes are on the crystal's structure and ground state.", "In a wide-gap oxide of Ti, V, Nb, Ta, Mo or W, the gap in r²SCAN is typically 0 to 15% below the measured edge of absorption, by our tests."], "caution": "Some of these results are doubtful; see the notes after them.", "values": {"net_doping_per_cm3": [1e+18, 1e+19, 1e+20, 1e+21], "seebeck_coefficient_microvolt_per_K": {"300 K": [-573, -377, -199, -83], "600 K": [-695, -497, -304, -137], "900 K": [-751, -553, -356, -170]}, "seebeck_coefficient_with_scattering_by_density_of_states_microvolt_per_K": {"300 K": [-484, -290, -122, -37], "600 K": [-603, -406, -217, -81], "900 K": [-672, -474, -281, -115]}, "seebeck_coefficient_by_axis_microvolt_per_K": {"a": {"300 K": [-575, -379, -201, -83], "600 K": [-697, -500, -307, -139], "900 K": [-755, -557, -360, -175]}, "c": {"300 K": [-570, -374, -195, -81], "600 K": [-689, -492, -299, -132], "900 K": [-742, -544, -348, -160]}}, "conductivity_over_relaxation_time_1e18_per_ohm_m_s": {"300 K": [0.034, 0.34, 3.3, 30], "600 K": [0.031, 0.31, 3.1, 29], "900 K": [0.028, 0.28, 2.8, 26]}, "conductivity_over_relaxation_time_by_axis_1e18_per_ohm_m_s": {"a": {"300 K": [0.034, 0.34, 3.4, 31], "600 K": [0.032, 0.32, 3.2, 30], "900 K": [0.03, 0.29, 2.9, 28]}, "c": {"300 K": [0.033, 0.33, 3.2, 28], "600 K": [0.029, 0.29, 2.9, 26], "900 K": [0.026, 0.26, 2.6, 23]}}, "fermi_level_above_the_conduction_band_bottom_eV": {"300 K": [-0.1, -0.04, 0.03, 0.16], "600 K": [-0.27, -0.15, -0.02, 0.14], "900 K": [-0.47, -0.29, -0.1, 0.11]}, "conductivity_mass_in_electron_masses": {"300 K": [0.83, 0.83, 0.85, 0.93], "600 K": [0.9, 0.9, 0.91, 0.98], "900 K": [1.0, 1.0, 1.0, 1.1]}, "seebeck_mass_in_electron_masses": {"300 K": [1.9, 1.9, 2.0, 2.9], "600 K": [2.4, 2.4, 2.4, 2.7], "900 K": [2.5, 2.5, 2.5, 2.5]}, "highest_power_factor_over_relaxation_time_1e10_W_per_m_K2_s": {"300 K": 21, "600 K": 54, "900 K": 76}, "doping_at_that_power_factor_per_cm3": {"300 K": 1e+21, "600 K": 1e+21, "900 K": 1e+21}, "seebeck_coefficient_at_that_power_factor_microvolt_per_K": {"300 K": -83, "600 K": -139, "900 K": -170}, "with_a_coefficient_of_at_least_100_microvolt_per_K": {"highest_power_factor_over_relaxation_time_1e10_W_per_m_K2_s": {"300 K": 20}, "doping_at_that_power_factor_per_cm3": {"300 K": 6e+20}, "seebeck_coefficient_at_that_power_factor_microvolt_per_K": {"300 K": -101}}, "gap_of_these_bands_eV": 4.18}, "structure": {"cell": {"a": 5.816, "c": 7.128}, "sites": [["Ba", "1a", 0, 0, 0], ["Ba", "2d", "1/3", "2/3", 0.3363], ["Hf", "2d", "1/3", "2/3", 0.8284], ["Ti", "1b", 0, 0, 0.5], ["O", "3e", 0.5, 0, 0], ["O", "6i", 0.162, 0.838, 0.6606]], "relaxed_in": "r²SCAN", "starting_structure": "a calculated one from the Alexandria database"}, "ground_state": {"method": "r²SCAN", "program": "dft", "energy_above_hull_meV_per_atom": 5, "magnetic_order": "none"}, "notes_on_the_results": {"notes": ["The bands are r²SCAN's, corrected by a fit to HSE06's own levels at 36 k-points. Near the edges the fit misses a point that is left out of it by about 2 meV, on average.", "The bands have a gap of 4.18 eV, against a gap of 3.08 eV in r²SCAN with spin–orbit coupling.", "Within 0.3 eV of their bottom, the conduction bands have minima at Γ (one valley, shared by 2 bands) and at Γ (one valley, 0.10 eV higher).", "The highest power factor is sought among the dopings of 10¹⁷ to 10²¹ per cm³ that give the coefficient the carriers' own sign, and leave the Fermi level within 0.5 eV of the gap. At 300 and 900 K it is still rising at one of those limits. At 300 K its coefficient is under 100 μV/K in size, so the carriers' own conduction of heat would leave a poor thermoelectric."]}, "run_times": {"this_property": ["r²SCAN+SOC single point with band energies, 5 runs (15 atoms, 4×4×4 k-mesh): from 10 s (bands at 6 k-points) to 51 s (bands at 91 k-points) on 16 vCPUs, summing to 2.1 min.", "Gaussian-process model of a hybrid's correction to the bands, 3 runs: 2 s each on 4 vCPUs (AMD EPYC), summing to 6 s.", "HSE06+SOC single point with band energies, 2 runs (15 atoms, 18 k-points, light settings): 2.0 min (bands at 12 k-points) and 2.7 min (bands at 18 k-points) on 16 vCPUs (AMD EPYC).", "BoltzTraP2, band interpolation and Boltzmann transport (15 atoms, 15 bands, 191 irreducible k-points): 8 s on 4 vCPUs (AMD EPYC).", "BoltzTraP2, band interpolation and search for valleys (15 atoms, 15 bands, 191 irreducible k-points): 4 s on 4 vCPUs (AMD EPYC).", "Together these used 1.9 vCPU-hours."]}}